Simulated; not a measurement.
{"formula": "NiMn2O4", "space_group": "Imma", "property": "phonon spectrum", "method": {"name": "harmonic phonons by finite displacements in r²SCAN+U", "program": "The DFT code for the forces and phonopy 4.13 for the interpolation, with our own scripts for the force constants and sums", "known_error": "In our tests of r²SCAN on magnetic insulators, mostly with a U, the highest optical frequency at Γ, without any longitudinal shift, was typically 1% from the measured one and at worst 35% (17 crystals), and the entropy, which lacks the spins' part, up to 22% too low (4)."}, "notes": ["The force constants are from frozen waves at 5 distinct wavevectors, on a superlattice that is at least 11 Å across.", "The LO–TO splitting is from Born charges and ε∞ found by perturbation theory with PBEsol+U, on the crystal as relaxed in PBEsol+U, with a U of 3.9 eV on Mn and 6.2 eV on Ni, so the longitudinal modes and the highest frequency are less sure than the rest.", "The optical frequencies at Γ are without the shift of the longitudinal modes.", "The sums over the modes are given whether or not the crystal survives to each temperature, and leave out anharmonicity, thermal expansion and the spins' part.", "The forces are those of its calculated ferrimagnetic order at 0 K.", "An instability between the calculated wavevectors could be missed, as could a weak one to a uniform strain.", "The Debye temperature is that of a Debye spectrum with the same mean frequency, and can lie far from the usual one, which rests on the sound waves.", "The dispersion's lines are in the reciprocal axes of the conventional cell, and run from Γ up to the wave that doubles the primitive cell. A point with * is interpolated, which is least sure for the lowest branches, and can make a real mode imaginary. At ζ = 0 the longitudinal modes have their shift for that direction.", "Wavevectors q are in the reciprocal axes of the conventional cell.", "The remaining notes are on the crystal's structure and ground state.", "In our tests on oxides, the gap in r²SCAN with a U missed measured ones by 0.5 eV on average, and was about as often too wide as too narrow.", "r²SCAN+U can choose the wrong magnetic order, or give one to a crystal that really has none."], "values": {"has_imaginary_modes": false, "highest_frequency_cm-1": 654, "optical_frequencies_at_gamma_cm-1": [160, 172, 181, 184, 186, 188, 192, 193, 200, 236, 279, 301, 318, 340, 342, 344, 371, 402, 403, 406, 407, 411, 417, 443, 447, 458, 463, 470, 481, 490, 512, 529, 544, 554, 562, 568, 581, 604, 610], "highest_longitudinal_frequency_at_gamma_cm-1": 654, "frequencies_at_zone_boundary_cm-1": {"q = (0, 1/2, 1/2)": [80, 84, 132, 135, 168, 182, 191, 198, 201, 204, 225, 241, 249, 252, 262, 319, 322, 330, 378, 386, 392, 407, 408, 410, 411, 423, 441, 444, 447, 467, 468, 476, 501, 520, 533, 535, 546, 567, 569, 592, 611, 619], "q = (1/2, 0, 1/2)": [90, 99, 127, 130, 160, 168, 179, 195, 211, 215, 218, 241, 263, 273, 293, 297, 299, 338, 347, 366, 381, 397, 419, 425, 425, 438, 443, 454, 456, 480, 485, 490, 511, 516, 518, 520, 547, 562, 594, 603, 614, 621], "q = (0, 0, 1)": [97, 125, 130, 132, 173, 191, 192, 196, 211, 215, 223, 241, 245, 273, 276, 279, 300, 336, 354, 386, 395, 399, 409, 412, 429, 437, 439, 443, 447, 450, 487, 493, 499, 508, 542, 551, 551, 561, 568, 577, 613, 624], "q = (1/2, 1/2, 0)": [121, 121, 130, 130, 180, 180, 189, 189, 209, 209, 229, 229, 254, 254, 299, 299, 312, 312, 359, 359, 406, 406, 413, 413, 435, 435, 442, 442, 462, 462, 504, 504, 523, 523, 533, 533, 537, 537, 576, 576, 607, 607]}, "dispersion_cm-1": {"(ζ, 0, 0)": {"ζ = 0": [0, 0, 0, 160, 172, 181, 184, 186, 189, 192, 193, 200, 236, 279, 301, 318, 340, 342, 344, 371, 402, 403, 406, 407, 417, 443, 447, 458, 458, 463, 481, 490, 512, 529, 544, 545, 554, 562, 568, 604, 607, 610], "ζ = 1/2*": [74, 111, 135, 146, 159, 179, 182, 183, 190, 200, 220, 248, 272, 279, 281, 300, 305, 329, 355, 357, 385, 402, 418, 421, 421, 433, 441, 455, 461, 476, 496, 498, 514, 519, 520, 528, 551, 577, 583, 593, 607, 611], "ζ = 1": [97, 125, 130, 132, 173, 191, 192, 196, 211, 215, 223, 241, 245, 273, 276, 279, 300, 336, 354, 386, 395, 399, 409, 412, 429, 437, 439, 443, 447, 450, 487, 493, 499, 508, 542, 551, 551, 561, 568, 577, 613, 624]}, "(0, ζ, 0)": {"ζ = 0": [0, 0, 0, 162, 176, 181, 184, 186, 188, 192, 193, 200, 236, 279, 318, 322, 340, 342, 344, 371, 402, 406, 406, 407, 411, 417, 443, 458, 463, 466, 470, 481, 490, 512, 529, 544, 562, 568, 581, 584, 604, 610], "ζ = 1/2*": [76, 105, 140, 152, 161, 176, 193, 194, 199, 203, 216, 217, 221, 284, 299, 301, 315, 329, 378, 388, 393, 403, 410, 411, 416, 416, 432, 460, 461, 461, 471, 476, 493, 505, 534, 546, 561, 567, 567, 582, 607, 612], "ζ = 1": [97, 125, 130, 132, 173, 191, 192, 196, 211, 215, 223, 241, 245, 273, 276, 279, 300, 336, 354, 386, 395, 399, 409, 412, 429, 437, 439, 443, 447, 450, 487, 493, 499, 508, 542, 551, 551, 561, 568, 577, 613, 624]}, "(0, 0, ζ)": {"ζ = 0": [0, 0, 0, 160, 172, 181, 184, 186, 188, 193, 195, 200, 236, 279, 301, 318, 342, 344, 360, 371, 402, 403, 406, 407, 411, 421, 443, 447, 458, 469, 470, 481, 490, 529, 539, 544, 554, 568, 581, 583, 604, 654], "ζ = 1/2*": [71, 79, 126, 134, 157, 181, 185, 193, 194, 198, 203, 227, 249, 265, 290, 324, 329, 336, 347, 378, 401, 404, 409, 410, 414, 417, 433, 455, 464, 468, 468, 469, 509, 518, 519, 553, 564, 566, 574, 583, 611, 638], "ζ = 1": [97, 125, 130, 132, 173, 191, 192, 196, 211, 215, 223, 241, 245, 273, 276, 279, 300, 336, 354, 386, 395, 399, 409, 412, 429, 437, 439, 443, 447, 450, 487, 493, 499, 508, 542, 551, 551, 561, 568, 577, 613, 624]}}, "density_of_states": {"bin_width_cm-1": 40, "percent_of_modes": [0, 1, 3, 5, 12, 6, 6, 5, 5, 6, 12, 10, 8, 8, 7, 5, 0]}, "mean_frequency_cm-1": 366, "mean_frequency_by_element_cm-1": {"Ni": 235, "Mn": 271, "O": 446}, "debye_temperature_of_the_mean_frequency_K": 702, "widest_gap_cm-1": 0, "zero_point_energy_meV_per_atom": 68.1, "vibrational_free_energy_meV_per_atom": {"50 K": 68, "100 K": 67, "200 K": 60, "298 K": 46, "600 K": -32, "1000 K": -192}, "vibrational_entropy_J_per_K_mol_atoms": {"50 K": 0.6, "100 K": 3.2, "200 K": 10.3, "298 K": 17.0, "600 K": 32.0, "1000 K": 44.1}, "isochoric_heat_capacity_J_per_K_mol_atoms": {"50 K": 1.7, "100 K": 6.3, "200 K": 14.6, "298 K": 19.0, "600 K": 23.2, "1000 K": 24.3}, "isochoric_specific_heat_at_298_K_J_per_g_K": 0.571, "mean_on_site_force_constant_N_per_m": {"Ni": 225, "Mn": 296, "O": 201}, "rms_displacement_along_one_axis_at_298_K_Å": {"Ni": 0.068, "Mn": 0.067, "O": 0.074}, "rms_displacement_along_one_axis_at_0_K_Å": {"Ni": 0.039, "Mn": 0.038, "O": 0.053}, "rms_displacement_by_axis_at_298_K_Å": {"Ni": {"a": 0.067, "b": 0.067, "c": 0.069}, "Mn": {"a": 0.065, "b": 0.07, "c": 0.065}, "O": {"a": 0.072, "b": 0.075, "c": 0.073}}}, "structure": {"cell": {"a": 5.885, "b": 5.921, "c": 8.516}, "sites": [["Ni", "4a", 0, 0, 0], ["Mn", "4c", 0.25, 0.25, 0.25], ["Mn", "4e", 0, 0.25, 0.6149], ["O", "8h", 0, 0.0324, 0.2468], ["O", "8i", 0.2329, 0.25, 0.027]], "relaxed_in": "r²SCAN+U (U = 2.4 eV on Ni and 1.7 eV on Mn)", "starting_structure": "a calculated one from the Materials Project"}, "ground_state": {"method": "r²SCAN+U", "program": "dft", "energy_above_hull_meV_per_atom": 17, "magnetic_order": "ferrimagnetic"}, "notes_on_the_results": {"notes": ["The zone's boundary is listed only where a wave doubles the cell. The softest mode there has 53% of its kinetic energy on Mn, 29% on O and 18% on Ni.", "The spectrum has no gap wider than 6 cm⁻¹.", "The remaining notes are on the crystal's structure and ground state.", "The crystal lies 17 meV per atom above another structure of this formula, one built by analogy with a form of NiAl₂O₄, in space group P4_122."]}, "run_times": {"this_property": ["r²SCAN+U single point, 65 runs (spin-polarised): from 14 s (14 atoms, 384 k-points) to 2.1 min (28 atoms, 192 k-points) on 16 vCPUs (AMD EPYC), summing to 88 min.", "PBEsol+U single point, 14 runs (14 atoms, spin-polarised): from 8 s (48 k-points, light settings) to 37 s (384 k-points) on 4 vCPUs, summing to 3.6 min.", "PBEsol+U search for the lowest filling of the orbitals, 2 runs (14 atoms, 16 k-points, spin-polarised, light settings): 5 to 8 s each on 4 vCPUs (AMD EPYC).", "PBEsol+U relaxation (14 atoms, 5×5×5 k-mesh, spin-polarised, 5 steps): 14 s on 16 vCPUs (AMD EPYC).", "PBEsol+U single point with band energies (14 atoms, 245 k-points, bands at 156 k-points, spin-polarised): 18 s on 16 vCPUs (AMD EPYC).", "PBEsol+U single point with band energies, 2 runs (14 atoms, 245 k-points, spin-polarised): 29 s (bands at 22 k-points) and 31 s (bands at 10 k-points) on 4 vCPUs.", "PBEsol+U DFPT permittivity and Born charges with their ground state (14 atoms, 144 k-points, further k-points of its own for the field's response, spin-polarised): 30 s on 16 vCPUs (AMD EPYC).", "phonopy, phonon spectrum and thermal properties from given force constants (14 atoms): 10 s on 4 vCPUs (AMD EPYC).", "phonopy, phonon density of states from given force constants (14 atoms): 6 s on 4 vCPUs (AMD EPYC).", "phonopy, phonon dispersion from given force constants (14 atoms): 2 s on 4 vCPUs (AMD EPYC).", "Together these used 24 vCPU-hours."]}}